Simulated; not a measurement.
{"formula": "V3Mn2Ru", "space_group": "P4/mmm", "property": "magnetic ordering temperature, exchange couplings and magnons", "method": {"name": "r²SCAN linear response, with a classical Monte Carlo", "program": "The DFT code and UppASD 6.0.2"}, "notes": ["The spins are turned slightly, with all the electrons free to relax, and the energy is mapped on E = −Σ J e·e over pairs of unit vectors, so a positive J favours parallel spins.", "The Curie–Weiss temperature is much rougher than an ordering temperature, and can have the wrong sign where couplings compete.", "A coupling's neighbours are the number of such pairs that an atom of its first site has, on average.", "An element's sites are numbered as they come in the structure.", "The remaining notes are on the crystal's structure and ground state.", "r²SCAN can give a metal moments that are too large, or that the real one lacks, and can choose the wrong order.", "r²SCAN's large moments on V made several metals' volumes over 5% too large in our tests."], "caution": "Some of these results are doubtful; see the notes after them.", "values": {"curie_temperature_K": 2260, "mean_field_temperature_K": 3200, "curie_weiss_temperature_K": -4730, "model_keeps_the_order": true, "magnon_bandwidth_meV": 962, "mean_spins_with_what_they_induce_μB": {"V1": 2.21, "V2": 1.43, "Mn": 2.56}, "chief_couplings": [{"pair": "V1–Mn", "distance_Å": 2.58, "neighbours": 8, "spins": "opposed", "J_meV": -143.5}, {"pair": "V1–Mn", "distance_Å": 4.95, "neighbours": 16, "spins": "opposed", "J_meV": -8.9}, {"pair": "V2–Mn", "distance_Å": 2.59, "neighbours": 4, "spins": "opposed", "J_meV": -110.9}, {"pair": "V2–Mn", "distance_Å": 4.96, "neighbours": 8, "spins": "opposed", "J_meV": -6.8}, {"pair": "Mn–Mn", "distance_Å": 2.95, "neighbours": 1, "spins": "parallel", "J_meV": -26.9}, {"pair": "Mn–Mn", "distance_Å": 2.99, "neighbours": 4, "spins": "parallel", "J_meV": -18.6}, {"pair": "Mn–Mn", "distance_Å": 4.23, "neighbours": 4, "spins": "parallel", "J_meV": -19.4}, {"pair": "V1–V2", "distance_Å": 2.97, "neighbours": 2, "spins": "parallel", "J_meV": -41.2}, {"pair": "V1–V1", "distance_Å": 2.99, "neighbours": 4, "spins": "parallel", "J_meV": -33.6}, {"pair": "V2–V2", "distance_Å": 2.99, "neighbours": 4, "spins": "parallel", "J_meV": 4.0}, {"pair": "V2–V2", "distance_Å": 5.21, "neighbours": 4, "spins": "parallel", "J_meV": 19.4}]}, "structure": {"cell": {"a": 2.988, "c": 8.986}, "sites": [["V", "1a", 0, 0, 0], ["V", "2g", 0, 0, 0.3306], ["Mn", "2h", 0.5, 0.5, 0.1642], ["Ru", "1d", 0.5, 0.5, 0.5]], "relaxed_in": "r²SCAN", "starting_structure": "a calculated one from the Open Quantum Materials Database"}, "ground_state": {"method": "r²SCAN", "program": "dft", "energy_above_hull_meV_per_atom": 17, "magnetic_order": "ferrimagnetic"}, "notes_on_the_results": {"notes": ["Its ordering temperature is far above any that has been measured, so it is probably much too high.", "In this calculation it is a metal. The moment on Ru (0.37 μB) counts as induced, and not as a spin. Induced moments are by Hirshfeld's partitioning.", "All of one atom's couplings add up to: V1 +1010, V2 +556, Mn +889 meV. In such a sum each counts as positive where it favours this order. The model fades them out between 12 and 24 Å, and each sum is of the faded ones, though the chief couplings are given whole. In the model, parallel spins lie 935 meV per spin above this order, with the structure held.", "In the model this order is stable against every small turn, so no spiral, canting or other order lies lower.", "The magnons are from linear spin-wave theory without anisotropy, and long waves travel at 210 km/s in the fastest direction and 180 in the slowest. The higher magnons would be broadened by the electrons' spin flips.", "The response is on a k-mesh of 1,152 points, with a smearing of 0.1 eV.", "A metal's distant couplings converge slowly. In our test on 142 metals of up to 16 atoms, by the force theorem, a k-mesh 1.5 times as fine, with the couplings faded out by 36 Å, changed the mean-field temperature by a median 1%. It changed those stiffnesses and magnon speeds that we would give as values by a median 3%, and one in ten by over 14%, and it reversed the order's stability against small turns in 9 of the metals."]}, "run_times": {"this_property": ["r²SCAN single point (6 atoms, 243 k-points, spin-polarised, light settings): 8 s on 4 vCPUs (AMD EPYC).", "r²SCAN single point with exchange couplings (6 atoms, 1,152 k-points, spin-polarised): 9.0 min on 4 vCPUs (Intel Xeon).", "UppASD, classical Heisenberg Monte Carlo temperature scan with the model's ground state and spin waves (5 spins and 8,931 couplings per cell, supercells of some thousands of spins): 15 min on 4 vCPUs (AMD EPYC).", "Together these used 97 vCPU-minutes."]}}